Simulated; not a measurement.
{"formula": "TlAlF4", "space_group": "C2/c", "property": "large polarons", "method": {"name": "r²SCAN, by Fröhlich's model and Feynman's solution of it, from the band masses, the Born charges and the vibrations at Γ", "program": "dft", "known_error": "In our tests on six simple semiconductors and halides, the electrons' coupling lay within 20% of the value that follows from measurements in five (listed by Devreese, arXiv:cond-mat/0004497) and was half of it in CuCl (whose measured phonon we took from memory), and holes, edges of d or f bands and compounds of Pb, Bi or Po weren't tested."}, "notes": ["Spin–orbit coupling is left out. Where an edge is made of the levels of Tl, other than s levels, it can change that carrier's mass severalfold, and the other values change with the mass.", "Masses are in electron masses, at the polar phonons' energy from each band edge, and α is the Fröhlich coupling. The model leaves out short-range forces, which can trap a carrier whatever its α.", "Here k is in the reciprocal vectors of the cell that is given.", "The remaining notes are on the crystal's structure and ground state.", "Without spin–orbit coupling, the gap in r²SCAN of a halide of Tl or Pb is typically about 10% too narrow.", "With spin–orbit coupling a gap in r²SCAN is usually too narrow, so it needn't be nearer the real one than the gap without."], "structure": {"cell": {"a": 13.588, "b": 5.071, "c": 5.097, "beta": 111.46}, "sites": [["Tl", "4e", 0, 0.2383, 0.25], ["Al", "4c", 0.25, 0.25, 0], ["F", "8f", 0.1126, 0.3133, 0.8568], ["F", "8f", 0.2291, 0.0375, 0.2662]], "relaxed_in": "r²SCAN", "starting_structure": "a calculated one from the Materials Project"}, "values": {"electron_frohlich_coupling": 6.79, "electron_polaron_binding_meV": null, "electron_polaron_mass_m_e": null, "hole_frohlich_coupling": 12.6, "hole_polaron_binding_meV": null, "hole_polaron_mass_m_e": null, "mean_longitudinal_polar_phonon_meV": 30}, "ground_state": {"method": "r²SCAN", "program": "dft", "energy_above_hull_meV_per_atom": 0, "magnetic_order": "none"}, "notes_on_the_results": {"notes": ["ε∞ is 2.77 and ε₀ is too large to be sure of, and 1/ε∞ − 1/ε₀, as a mean over directions, is 0.303. The longitudinal polar modes that screen most lie between 9 and 90 meV. One mean stands for them only roughly.", "Electrons, at a point near k = (0.44, 0.52, −0.44): the conductivity mass is 0.82, and α uses ⟨√m⟩² = 0.89. Summed over the polar modes, α is 6.79, and with a mean phonon of 30 meV the length √(ħ/2mω) is 12.0 Å. The polaron is bound by 233 meV, and its mass is 16. With the band's anisotropy, the coupling adds to the polaron's mass, to first order, as α = 8.36 would in a round band. By direction and band, the masses run from about 0.40 to 4.4 or more, so one mass stands for them only roughly. The polaron's binding and mass count as no value, since so strongly coupled a carrier may well trap itself and hop, which a large polaron's model doesn't describe.", "Holes, at a point near k = (0.26, 0.44, −0.37): the conductivity mass is 2.7, and α uses ⟨√m⟩² = 3.1. Summed over the polar modes, α is 12.60, and with a mean phonon of 30 meV the length √(ħ/2mω) is 6.3 Å. The polaron is bound by 596 meV, and its mass is 1800. With the band's anisotropy, the coupling adds to the polaron's mass, to first order, as α = 17.45 would in a round band. By direction and band, the masses run from about 1.1 to 22 or more, so one mass stands for them only roughly. The polaron's binding and mass count as no value, since so strongly coupled a carrier may well trap itself and hop, which a large polaron's model doesn't describe.", "Each band within 0.12 eV of an edge is calculated out to 0.4 Å⁻¹ from it, and interpolated smoothly between the calculated directions. The conductivity mass is from the carriers' mean squared speed in those bands, by Boltzmann's weights. Their kT is set to two fifths of the phonons' energy, so that a parabolic band's current would be carried at that energy.", "For the coupling and the range of masses, a band is taken as a parabola in each direction, which understates α and the polaron's mass where it flattens further out. Where it doesn't reach the phonons' energy, the parabola is fitted where it comes nearest to that, and is rough. In the coupling, a split-off band counts by its Boltzmann factor at 300 K, or is left out if it's over 0.04 eV away and flat in some direction. A polaron's mass is the conductivity mass times the factor that Feynman's whole solution gives for the ellipsoid that best fits its band."]}, "run_times": {"this_property": ["r²SCAN DFPT Γ-point phonons, permittivity and Born charges with their ground state (12 atoms, 60 k-points, further k-points of its own for the field's response): 19 s on 16 vCPUs (AMD EPYC).", "r²SCAN single point with band energies, 2 runs (12 atoms, 60 k-points, bands at 392 k-points): 9 to 11 s each on 16 vCPUs (AMD EPYC).", "Together these used 10 vCPU-minutes."]}}